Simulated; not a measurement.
{"formula": "Nb2SeS3", "space_group": "P3m1", "property": "electric field gradients and quadrupole couplings", "method": {"name": "r²SCAN+rVV10", "program": "dft", "known_error": "In our tests on 74 crystals, none a known magnet or with a U, 83 quadrupole couplings lay typically 10% from the measured ones, but small ones can be far off, and in four salts with nearly degenerate d orbitals Fe's Mössbauer splittings were mostly 1.6 to 3 times too large."}, "notes": ["The gradients are for atoms at rest. Vzz is the tensor's principal value of largest size. A coupling is the size of eQVzz/h, for the isotope's tabulated quadrupole moment Q (Stone, IAEA, INDC(NDS)-0833, 2021). A site's number counts its element's sites in the structure's order.", "The gradients are those of the magnetic state, whose order, uneven filling of the orbitals or slight distortion can give a site a gradient or an asymmetry that the structure's symmetry forbids. Where it makes a site's atoms differ, the largest is given. An NQR line leaves out the hyperfine field of that order, which would split it.", "The remaining notes are on the crystal's structure and ground state.", "r²SCAN+rVV10 can give a metal moments that are too large, or that the real one lacks, and can choose the wrong order."], "caution": "Some of these results are doubtful; see the notes after them.", "structure": {"cell": {"a": 3.377, "c": 12.295}, "sites": [["Nb", "1a", 0, 0, 0], ["Nb", "1a", 0, 0, 0.4853], ["Se", "1b", "1/3", "2/3", 0.6258], ["S", "1b", "1/3", "2/3", 0.3621], ["S", "1c", "2/3", "1/3", 0.1257], ["S", "1c", "2/3", "1/3", 0.8741]], "relaxed_in": "r²SCAN+rVV10", "starting_structure": "a calculated one from the Open Quantum Materials Database"}, "values": {"sites": {"Nb1": {"Vzz_1e21_V_per_m2": -7.33, "asymmetry": 0.0, "Vzz_axis": "along c", "isotope": "93Nb", "quadrupole_coupling_size_MHz": 56.7, "highest_NQR_line_MHz": 9.45}, "Nb2": {"Vzz_1e21_V_per_m2": -7.27, "asymmetry": 0.0, "Vzz_axis": "along c", "isotope": "93Nb", "quadrupole_coupling_size_MHz": 56.2, "highest_NQR_line_MHz": 9.37}, "Se": {"Vzz_1e21_V_per_m2": -7.57, "asymmetry": 0.0}, "S1": {"Vzz_1e21_V_per_m2": -2.07, "asymmetry": 0.0, "isotope": "33S", "quadrupole_coupling_size_MHz": 3.47, "highest_NQR_line_MHz": 1.74}, "S2": {"Vzz_1e21_V_per_m2": -3.43, "asymmetry": 0.0, "isotope": "33S", "quadrupole_coupling_size_MHz": 5.76, "highest_NQR_line_MHz": 2.88}, "S3": {"Vzz_1e21_V_per_m2": -3.5, "asymmetry": 0.0, "isotope": "33S", "quadrupole_coupling_size_MHz": 5.87, "highest_NQR_line_MHz": 2.94}}}, "ground_state": {"method": "r²SCAN+rVV10", "program": "dft", "energy_above_hull_meV_per_atom": 11, "magnetic_order": "ferromagnetic", "kind_of_order_is_decided_in_this_method": false}, "notes_on_the_results": {"notes": ["By Löwdin's projections, Nb1's d orbitals hold 3.98 electrons, and dxy + dx²−y² − (dxz + dyz)/2 − dz² is +0.03, with z along the axis of Vzz; Nb2's d orbitals hold 4.05 electrons, and dxy + dx²−y² − (dxz + dyz)/2 − dz² is +0.01, with z along the axis of Vzz. These counts move charge from anions to cations, so they compare only between sites with like neighbours, and to about 0.03 electron. A positive imbalance makes Vzz more positive, but uneven p orbitals, which aren't counted, often outweigh it.", "At Se, S1, S2 and S3, a coarser mesh of k-points may change the gradient by up to a quarter, or by 0.04 × 10²¹ V/m² where it is small.", "The remaining notes are on the crystal's structure and ground state.", "The magnetic order is undecided, since the lowest states are too close to rank with confidence."]}, "run_times": {"this_property": ["r²SCAN+rVV10 single point with electric field gradients, 2 runs (6 atoms, spin-polarised): 74 s (1,800 k-points) and 88 s (4,032 k-points) on 16 vCPUs (AMD EPYC).", "r²SCAN+rVV10 single point (6 atoms, 1,024 k-points, spin-polarised): 40 s on 16 vCPUs (AMD EPYC).", "Together these used 54 vCPU-minutes."]}}